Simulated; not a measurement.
{"formula": "MnFeSb6", "space_group": "C2/m", "property": "relaxed structure and formation energy", "method": {"name": "r²SCAN+rVV10", "program": "dft"}, "notes": ["A learned potential took the relaxation's first steps, and DFT finished it. No distortion of lower symmetry was looked for, except any that an order of spins or orbitals brings, so the crystal may be unstable against one.", "The values with spin–orbit coupling rest on a further run, with no atom moved and the spins started along c. All the others leave it out.", "The hull is built from a list of measured and predicted phases of these elements, in the same method. Most of those were relaxed by a learned potential and then loosely by DFT, which in a few left the potential's cell as it was.", "In our tests the cohesive energies of 22 transition metals missed by 0.4 eV per atom on average, and a compound carries its elements' errors in proportion.", "A label such as Sb1 counts that element's sites, in the structure's order.", "Our list of phases has no other structure of this formula, so none was compared.", "r²SCAN puts the magnetic metals Cr, Fe and Co too low in energy beside many of their compounds, so one that has been made can seem unstable, most of all where that element is among its competing phases. In our tests, the formation energies of CoSb, Co₂P, Zr₂Co, HfCo₂, FeGe, FeSi and Cr₃Si lay about 0.1 to 0.2 eV per atom above measured ones, but those of Pt's alloys with Cr or Fe (CrPt₃, FePt, FePt₃ and Fe₃Pt) lay about as far below.", "r²SCAN+rVV10 can give a metal moments that are too large, or that the real one lacks, and can choose the wrong order."], "caution": "Some of these results are doubtful; see the notes after them.", "values": {"formation_energy_eV_per_atom": -0.024, "energy_above_hull_meV_per_atom": 36, "cohesive_energy_eV_per_atom": 3.17, "band_gap_eV": 0.0, "states_at_fermi_level_per_eV_per_atom": 0.016, "unenhanced_sommerfeld_coefficient_mJ_per_K2_per_mol_of_atoms": 0.04, "density_g_per_cm3": 7.06, "volume_Å3_per_atom": 24.74, "magnetic_order": "ferrimagnetic", "kind_of_order_is_decided_in_this_method": true, "net_moment_μB_per_formula_unit": 3.0, "formation_energy_with_spin_orbit_eV_per_atom": -0.021, "band_gap_with_spin_orbit_eV": 0.0, "states_at_fermi_level_with_spin_orbit_per_eV_per_atom": 0.01, "dimensions_of_bonding": 3, "is_polar": false, "nearest_neighbours_Å": {"Fe–Sb": 2.51, "Mn–Sb": 2.65}, "neighbours": {"Mn": "6 Sb (2 at 2.65, 2 at 2.70 and 2 at 2.71 Å) [octahedron, angles 81 to 99°]", "Fe": "6 Sb (2 at 2.51, 2 at 2.52 and 2 at 2.54 Å) [octahedron, angles 85 to 95°]", "Sb1": "2 Mn at 2.65 Å and 2 Sb at 2.88 and 3.01 Å", "Sb2": "2 Fe at 2.54 Å (129° apart) and 2 Sb at 2.88 and 3.01 Å", "Sb3": "1 Fe at 2.51 Å, 1 Mn at 2.71 Å and 2 Sb at 2.87 and 2.99 Å", "Sb4": "1 Fe at 2.52 Å, 1 Mn at 2.70 Å and 2 Sb at 2.88 and 2.99 Å"}, "lowest_mixture_of_other_formulas": [{"formula": "Sb", "share_of_atoms": 0.625}, {"formula": "MnSb", "space_group": "P6_3/mmc", "share_of_atoms": 0.25, "formation_energy_eV_per_atom": -0.24, "structure_is_from": "the Materials Project"}, {"formula": "Fe", "share_of_atoms": 0.125}], "energy_above_that_mixture_meV_per_atom": 36}, "structure": {"cell": {"a": 13.038, "b": 9.192, "c": 9.278, "beta": 134.62}, "sites": [["Mn", "4e", 0.25, 0.25, 0], ["Fe", "4f", 0.25, 0.25, 0.5], ["Sb", "4i", 0.1484, 0, 0.7993], ["Sb", "4i", 0.176, 0, 0.5175], ["Sb", "8j", 0.0108, 0.3439, 0.35], ["Sb", "8j", 0.1545, 0.1624, 0.1666]], "relaxed_in": "r²SCAN+rVV10", "before_relaxation": {"source": "a calculated one from the Alexandria database", "space_group": "C2/m", "cell": {"a": 13.119, "b": 9.238, "c": 9.322, "beta": 134.7}, "sites": [["Mn", "4e", 0.25, 0.25, 0], ["Fe", "4f", 0.25, 0.25, 0.5], ["Sb", "4i", 0.151, 0, 0.8045], ["Sb", "4i", 0.1769, 0, 0.5171], ["Sb", "8j", 0.009, 0.3422, 0.3456], ["Sb", "8j", 0.1569, 0.164, 0.1668]]}}, "notes_on_the_results": {"notes": ["The states at the Fermi level are averaged over about 0.1 eV. The mesh of k-points doesn't resolve so few, so they and the Sommerfeld coefficient are only rough.", "The formation energy is relative to antiferromagnetic δ-Mn (lower in r²SCAN+rVV10 than its usual form), ferromagnetic bcc Fe and rhombohedral Sb.", "The relaxed crystal is itself among the listed phases, one from Alexandria.", "It has no gap, as the valence and conduction bands overlap, by at least 0.28 eV.", "With spin–orbit coupling it has no gap, as the valence and conduction bands, of both spins together, touch. Without it there is none, as they overlap by at least 0.08 eV."], "on_the_method": {"known_error": "On compounds with a large volume per atom in our tests, it missed measured formation enthalpies by 0.06 eV per atom and volumes by 1.7% on average. Its competing phases and elements may have used any of our builds. Put on one zero, their energies agreed within 0.13 meV per atom in nine of ten, but about one magnetic run in fifty ended in another state."}}, "run_times": {"relaxation_and_ground_state": ["The learned potential PET-OMat, first guess at the structure, which DFT may not use (16 atoms): 11 s on 4 vCPUs (Intel Xeon).", "r²SCAN+rVV10 single point, 33 runs (spin-polarised): from 13 s (16 atoms, 3×3×3 k-mesh) to 78 s (32 atoms, 72 k-points, light settings) on 16 vCPUs (AMD EPYC), summing to 21 min.", "r²SCAN+rVV10 relaxation, 2 runs (16 atoms, 105 k-points, spin-polarised): 55 s (6 steps) and 59 s (7 steps) on 16 vCPUs (AMD EPYC).", "r²SCAN+rVV10 relaxation, with its SCF unconverged (16 atoms, 105 k-points, spin-polarised, 1 step): 7.1 min on 16 vCPUs (AMD EPYC).", "r²SCAN+rVV10 relaxation (16 atoms, 105 k-points, spin-polarised, 8 steps): 17 min on 32 vCPUs (AMD EPYC).", "r²SCAN+rVV10 single point with band energies, 3 runs (16 atoms, 252 k-points, spin-polarised): from 46 s (bands at 24 k-points) to 71 s (bands at 171 k-points) on 16 vCPUs (AMD EPYC), summing to 2.8 min.", "r²SCAN+rVV10 single point with density of states (16 atoms, 60 k-points, 480-point k-mesh for the density of states, spin-polarised): 61 s on 16 vCPUs (AMD EPYC).", "r²SCAN+rVV10+SOC single point with density of states (16 atoms, 60 k-points, 480-point k-mesh for the density of states): 18 min on 16 vCPUs (AMD EPYC).", "r²SCAN+rVV10+SOC single point with band energies (16 atoms, 60 k-points, bands at 17 k-points): 51 s on 16 vCPUs (AMD EPYC).", "Together these used 23 vCPU-hours."]}}